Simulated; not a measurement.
{"property": "formation energy and charge levels of a defect in a 2D semiconductor or insulator", "host": "monolayer SnSe (puckered)", "formula": "SnSe", "defect": "Bi on a site of Sn beside a vacancy on a site of Se", "symbol": "Bi_Sn–v_Se", "series": ["Atoms on a site of Sn, beside a vacancy on a site of Se, in monolayer SnSe, with what is put in changing", "Monolayers with Bi on the site of a cation beside a vacancy on the site of an anion, with the host changing"], "method": "Plane-wave PAW DFT in our DFT code, on a free-standing monolayer that repeats only in its plane, with no symmetry and no vibrations. r²SCAN+rVV10 made 84 rough relaxations in a cell of 48 sites at one k-point, from different sites, remade bonds, random moves and net spins, and from the lowest neutral shapes among 120 relaxations in a learned potential. The search had no starts from the learned potential PET-MAD. In 3,051 other cases its starts gave a neutral form over 0.1 eV (4% of a typical gap) below the other first starts' in 1.0%, and such a form of another defect in 2.4%. That test covered only neutral states. r²SCAN+rVV10 relaxed the lowest few at each charge in the main cell of 100 sites at Γ, and HSE06, which has no dispersion here, relaxed the lowest few of those, and each charge's shape at the next. r²SCAN+rVV10 also tried HSE06's lowest. rev-vdW-DF2 relaxed only r²SCAN+rVV10's lowest, or failing that HSE06's. Each of these three functionals has its own lattice, which is held. Forces were brought under 0.025 eV/Å. The charges from −2 to +2 were tried. The screened hybrid is a single point on HSE06's structure. It is r²SCAN with a share of exact exchange that follows the sheet's calculated screening, from 7% at short range to 100% at long range. Spin–orbit coupling is only in the values that name it, which are single points with any moment along the normal. Each listed charge's lowest state in the main cell was tested by our DFT code's search for lower electronic states. A charged cell is corrected to a lone defect by our own form of the dielectric-slab correction (after Komsa and others, Phys. Rev. X 4, 031044), with r²SCAN+rVV10's static polarisabilities and the far atoms' potentials.", "lab_check_and_known_error": "This kind missed its lab check for levels, sites and ionisation energies, and passed it for the type of doping. The levels were measured by tunnelling in Mo and W dichalcogenides on substrates, while these sheets are free, and are themselves uncertain by 0.1 to 0.35 eV. With spin–orbit shifts added, HSE06's one-electron levels missed 21 measured depths by 0.30 eV on average (14% of the gap, against a mark of 10%), mostly by being shallower, and ordered 87% of clearly different pairs rightly. Its charge transition levels missed 12 by 0.29 eV (15%), the screened hybrid's by 0.27 (14%), and both ordered only 55% rightly. HSE06 had the measured type of doping in 24 of 26 cases, and the site, shape or spin in 10 of 14, some of them measured on thicker crystals, and two hosts' ionisation energies missed by 3% on average. Before doubtful measurements were set aside those were 25 of 29, 10 of 15 and, for three hosts, 6%. No formation energy was checked against a measurement. In r²SCAN+rVV10, and mostly in Mo and W dichalcogenides, a cell about twice as large moved formation energies and levels by 0.02 eV on average (under 1% of the mean energy or gap), though a shallow carrier's can move by 0.2. In that functional VASP repeated 49 formation energies to 0.02 eV on average (0.7% of their mean size), and 99 levels to under 0.01 eV (0.3% of the gap). In 59 cases from across this kind, a search with three times the starts found an HSE06 state that was over 0.1 eV lower (4% of a typical gap) at 10 of 195 charges, by up to 0.85 eV, though at none in a Mo or W dichalcogenide.", "definitions": "A defect counts as named while its guests stay near their sites and no other atom leaves its own by most of a bond. Other defects of the same atoms, such as swaps, weren't searched in full. Charge transition levels are thermodynamic, between the lowest shapes and spins found at each charge, and include the weakly screened energy of charging a sheet in vacuum. Of the band gaps, only the screened hybrid's and G₀W₀'s have that energy too, so a level just beyond another method's edge (a negative depth) can be inside a free sheet's gap. The screened hybrid's depths can be a few tenths of an eV too large, as its gap is mostly wider than G₀W₀'s and lacks spin–orbit coupling. A substrate or a dielectric would narrow the gap, and make donors and acceptors shallower. A carrier spreads over the cell if its mean weight on the outer half of the atoms is over 60% of that on all. A charge that is only such a carrier isn't counted, and a method that doesn't hold a charge has no value for its levels. A defect that is positive at mid-gap acts as a donor, and one that is negative as an acceptor, while a neutral one may still be a deep trap. There two charges are given where a level lies within 0.1 eV, and a neutral defect's spread carrier counts as given up. The screening length is 2π times the in-plane polarisability. One-electron levels are Kohn–Sham eigenvalues above that method's valence band, aligned by the far atoms with no charge correction. They're among the ten bands on either side of the last filled one, less those that spread over the cell. Without spin or spin–orbit coupling each holds two electrons. HSE06's solid reservoirs have r²SCAN+rVV10's cells, which are scaled to its own minimum unless they hold layers, chains or molecules. In a limit that is rich in one of the host's elements, the monolayer sets the other's, and no further compound is considered. A method in which the monolayer is unstable against its elements has no such limits. Heights count from the bent sheet, and nearest atoms are in Å from the defect's middle, with z along the normal. Moments are Hirshfeld's. A small v is a vacancy.", "notes": ["Bi_Sn–v_Se(+2) fits the model of its charge poorly, so its correction is less sure.", "Bi_Sn–v_Se(-2) fits the model of its charge poorly, so its correction is less sure."], "host_values": {"lattice_constants_Å": {"HSE06": [4.196, 4.51], "r²SCAN+rVV10": [4.168, 4.492], "rev-vdW-DF2": [4.267, 4.393]}, "bonds_in_HSE06_Å": {"Sn–Se": [2.69, 2.82]}, "band_gap_eV": {"HSE06": 1.6, "screened hybrid": 2.19, "r²SCAN+rVV10": 1.39, "rev-vdW-DF2": 1.01, "r²SCAN+rVV10 with spin–orbit coupling": 1.3, "G₀W₀ from r²SCAN, on HSE06's structure": 2.22}, "valence_band_from_the_vacuum_eV": {"HSE06": -4.77, "screened hybrid": -5.08, "r²SCAN+rVV10": -4.65, "rev-vdW-DF2": -4.53, "r²SCAN+rVV10 with spin–orbit coupling": -4.64}, "static_screening_length_in_r²SCAN+rVV10_Å": 116.7, "carriers_trapped_by_the_perfect_sheet": {"about": "In the same cells and methods, the sheet with no defect was searched for a pair of holes or of electrons that traps itself, from joined atoms and broken bonds, and in HSE06 for a single carrier, from a few distortions. A positive depth means that they are lower trapped than in the band, and a negative one that the state is metastable. No barrier to trapping was calculated, and none of this was checked against a measurement.", "states": [{"carriers": "two electrons", "structure_in_HSE06": "Of the host's atoms, these have drawn together: Se–Sn from 3.37 to 2.87 Å, Se–Sn from 3.37 to 2.95 Å and Sn–Sn from 4.20 to 3.13 Å. Of the host's atoms, these have drawn apart: Se–Sn from 2.82 to 3.43 Å (×2). The sheet bends by 0.4 Å across the cell.", "transition": "(0/-2)", "below_the_conduction_band_eV": {"HSE06": -0.22, "screened hybrid": 0.1, "r²SCAN+rVV10": -0.31}}]}, "formation_energy_eV_per_formula_unit": {"HSE06": -0.79, "r²SCAN+rVV10": -0.65, "rev-vdW-DF2": -0.69}}, "formation_energy_when_neutral_eV": {"from solid Bi (R-3m), α-Sn and solid Se (P3_121)": {"HSE06": 2.29, "r²SCAN+rVV10": 2.26, "rev-vdW-DF2": 2.19}, "on the two limits": "They are lower bounds, since a guest's own compounds with the host's elements may form first, which can raise them by several eV.", "Sn-rich, with Bi from solid Bi (R-3m)": {"HSE06": 1.5, "r²SCAN+rVV10": 1.61, "rev-vdW-DF2": 1.5}, "Se-rich, with Bi from solid Bi (R-3m)": {"HSE06": 1.5, "r²SCAN+rVV10": 1.61, "rev-vdW-DF2": 1.5}}, "energy_to_part_it_into_its_two_neutral_defects_eV": {"HSE06": 0.99, "r²SCAN+rVV10": 0.95, "rev-vdW-DF2": 0.74}, "charge_with_the_Fermi_level_at_mid_gap": {"HSE06": "-1", "screened hybrid": "-1", "r²SCAN+rVV10": "-1", "rev-vdW-DF2": "-1"}, "charges_stable_within_the_gap": {"HSE06": [1, -1], "screened hybrid": [1, -1]}, "charge_transition_levels": [{"transition": "(+2/+1)", "caution": "Some of these results are doubtful; see the notes after them.", "from_the_vacuum_eV": {"HSE06": -5.17, "screened hybrid": -5.22, "r²SCAN+rVV10": -5.1, "r²SCAN+rVV10 with spin–orbit coupling": -5.14}, "above_the_valence_band_eV": {"HSE06": -0.4, "screened hybrid": -0.14, "r²SCAN+rVV10": -0.45, "r²SCAN+rVV10 with spin–orbit coupling": -0.5}, "below_the_conduction_band_eV": {"HSE06": 2.0, "screened hybrid": 2.33, "r²SCAN+rVV10": 1.84, "r²SCAN+rVV10 with spin–orbit coupling": 1.8}, "notes_on_the_results": {"caution": ["The defect overlaps its images, so this value depends on the cell's size. In r²SCAN+rVV10 it moves by -0.14 eV from Γ to the zone's boundary."]}}, {"transition": "(+1/0)", "from_the_vacuum_eV": {"HSE06": -4.08, "screened hybrid": -4.16, "r²SCAN+rVV10": -4.2, "rev-vdW-DF2": -4.16, "r²SCAN+rVV10 with spin–orbit coupling": -4.27}, "above_the_valence_band_eV": {"HSE06": 0.69, "screened hybrid": 0.92, "r²SCAN+rVV10": 0.45, "rev-vdW-DF2": 0.37, "r²SCAN+rVV10 with spin–orbit coupling": 0.37}, "below_the_conduction_band_eV": {"HSE06": 0.91, "screened hybrid": 1.27, "r²SCAN+rVV10": 0.93, "rev-vdW-DF2": 0.64, "r²SCAN+rVV10 with spin–orbit coupling": 0.93}, "notes_on_the_results": {"caution": ["In HSE06 the charge 0 is never the lowest (negative U)."]}}, {"transition": "(0/-1)", "caution": "Some of these results are doubtful; see the notes after them.", "from_the_vacuum_eV": {"HSE06": -4.17, "screened hybrid": -4.2, "r²SCAN+rVV10": -4.14, "rev-vdW-DF2": -4.17, "r²SCAN+rVV10 with spin–orbit coupling": -4.13}, "above_the_valence_band_eV": {"HSE06": 0.61, "screened hybrid": 0.88, "r²SCAN+rVV10": 0.51, "rev-vdW-DF2": 0.37, "r²SCAN+rVV10 with spin–orbit coupling": 0.51}, "below_the_conduction_band_eV": {"HSE06": 0.99, "screened hybrid": 1.31, "r²SCAN+rVV10": 0.87, "rev-vdW-DF2": 0.65, "r²SCAN+rVV10 with spin–orbit coupling": 0.79}, "notes_on_the_results": {"caution": ["At the charge -1 the same atoms were 0.5 eV lower as another defect, in r²SCAN+rVV10's rough search, though against the neutral state the counted one then gained most of that in the main cell. In HSE06 the charge 0 is never the lowest (negative U)."]}}, {"transition": "(-1/-2)", "caution": "Some of these results are doubtful; see the notes after them.", "from_the_vacuum_eV": {"HSE06": -2.73, "screened hybrid": -2.87, "r²SCAN+rVV10": -2.81, "rev-vdW-DF2": -2.78, "r²SCAN+rVV10 with spin–orbit coupling": -2.79}, "above_the_valence_band_eV": {"HSE06": 2.04, "screened hybrid": 2.21, "r²SCAN+rVV10": 1.84, "rev-vdW-DF2": 1.76, "r²SCAN+rVV10 with spin–orbit coupling": 1.85}, "below_the_conduction_band_eV": {"HSE06": -0.44, "screened hybrid": -0.02, "r²SCAN+rVV10": -0.45, "rev-vdW-DF2": -0.74, "r²SCAN+rVV10 with spin–orbit coupling": -0.55}, "notes_on_the_results": {"caution": ["In HSE06 and the screened hybrid the perfect sheet's own level for trapped electrons is deeper than this one or within 0.2 eV of it, so in this step the defect holds them little better, if at all. At the charge -1 the same atoms were 0.5 eV lower as another defect, in r²SCAN+rVV10's rough search, though against the neutral state the counted one then gained most of that in the main cell. At the charge -2 the same atoms were 0.5 eV lower as another defect, in HSE06, which isn't counted."]}}, {"transition": "(+1/-1)", "caution": "Some of these results are doubtful; see the notes after them.", "from_the_vacuum_eV": {"HSE06": -4.12, "screened hybrid": -4.18, "r²SCAN+rVV10": -4.17, "rev-vdW-DF2": -4.16, "r²SCAN+rVV10 with spin–orbit coupling": -4.2}, "above_the_valence_band_eV": {"HSE06": 0.65, "screened hybrid": 0.9, "r²SCAN+rVV10": 0.48, "rev-vdW-DF2": 0.37, "r²SCAN+rVV10 with spin–orbit coupling": 0.44}, "below_the_conduction_band_eV": {"HSE06": 0.95, "screened hybrid": 1.29, "r²SCAN+rVV10": 0.9, "rev-vdW-DF2": 0.64, "r²SCAN+rVV10 with spin–orbit coupling": 0.86}, "notes_on_the_results": {"caution": ["At the charge -1 the same atoms were 0.5 eV lower as another defect, in r²SCAN+rVV10's rough search, though against the neutral state the counted one then gained most of that in the main cell."]}}], "agreement_of_the_methods": "HSE06, r²SCAN+rVV10 and rev-vdW-DF2 agree on the sign of the formation energy from the elements, and span 0.10 eV, or 4% of the largest. HSE06, screened hybrid, r²SCAN+rVV10 and rev-vdW-DF2 agree on its charge at mid-gap. From the vacuum, the 3 functionals' (+2/+1) levels span 0.12 eV, or 8% of HSE06's gap. From the vacuum, the 4 functionals' (+1/0) levels span 0.12 eV, or 8% of HSE06's gap. From the vacuum, the 4 functionals' (0/-1) levels span 0.06 eV, or 4% of HSE06's gap. From the vacuum, the 4 functionals' (-1/-2) levels span 0.14 eV, or 9% of HSE06's gap. From the vacuum, the 4 functionals' (+1/-1) levels span 0.06 eV, or 4% of HSE06's gap.", "states": [{"charge": 2, "method": "HSE06", "net_spin_μB": 1, "structure": "One Bi lies 0.35 Å inwards and 0.23 Å sideways from a site of Sn, with 2 Se at 2.65 and 2.73 Å and 1 Sn at 3.27 Å. A site of Se is empty, and around it Sn–Sn is 4.13 Å, against 4.20 Å in the perfect sheet. The two sites are 2.82 Å apart. Of the host's atoms, these have drawn together: Se–Sn from 3.37 to 2.82 Å. The sheet bends by 0.2 Å across the cell.", "largest_moments_μB": ["Sn 0.26", "Bi 0.24", "Se 0.05"], "Bader_charges_e": ["Bi +0.78"], "one_electron_levels_in_the_gap_eV": {"HSE06": ["1.44: up, empty, 59% on Sn, 32% on Se, 10% on Bi", "1.50: up, empty, 58% on Sn, 32% on Se, 10% on Bi", "0.49: down, empty, 42% on Sn, 36% on Se, 22% on Bi"], "r²SCAN+rVV10 with spin–orbit coupling": ["0.17: empty", "1.06: empty", "1.11: empty"]}, "charge_correction_eV": 1.72, "nearest_atoms": ["Bi 0.96 0.87 0.99", "Sn -0.82 -1.10 -0.93", "Se 1.13 1.44 -1.59", "Se 3.14 -0.77 1.09", "Sn -3.28 1.34 1.33", "Se 3.17 3.58 1.09", "Se -0.88 3.65 1.07", "Sn 1.12 -3.51 1.36", "Sn -3.01 -3.56 1.62", "Se -2.90 -2.91 -1.01", "Se 1.07 -3.03 -1.33", "Se -3.02 1.40 -1.35", "Sn 3.27 -1.25 -1.60", "Sn -1.03 3.39 -1.61"], "next_states_found": [{"higher_by_eV": {"HSE06": 0.02}, "net_spin_μB": 1, "structure": "One Sn lies 1.49 Å inwards and 0.14 Å sideways from a site of Sn, with 3 Se at 2.76 (×2) and 2.86 Å and 1 Bi at 3.34 Å. One Bi lies 0.21 Å inwards and 0.06 Å sideways from a site of Sn, with 2 Se at 2.65 and 2.73 Å and 1 Sn at 3.34 Å. A site of Se is empty. Of the host's atoms, these have drawn together: Se–Sn from 3.37 to 2.76 Å, Se–Sn from 3.37 to 2.85 Å and Se–Sn from 3.37 to 2.93 Å. Of the host's atoms, these have drawn apart: Se–Sn from 2.82 to 3.44 Å and Se–Sn from 2.82 to 3.96 Å. The sheet bends by 0.2 Å across the cell."}]}, {"charge": 1, "method": "HSE06", "net_spin_μB": 0, "structure": "One Bi lies 0.45 Å inwards and 0.74 Å sideways from a site of Sn, with 2 Se at 2.67 and 2.75 Å and 1 Sn at 3.19 Å. A site of Se is empty, and around it Sn–Sn is 4.56 Å, against 4.20 Å in the perfect sheet. The two sites are 2.82 Å apart. Of the host's atoms, these have drawn together: Se–Sn from 3.37 to 2.82 Å. The sheet bends by 0.2 Å across the cell.", "Bader_charges_e": ["Bi +0.54"], "one_electron_levels_in_the_gap_eV": {"HSE06": [], "r²SCAN+rVV10 with spin–orbit coupling": ["1.10 (×2): empty"]}, "charge_correction_eV": 0.42, "nearest_atoms": ["Bi 0.82 0.65 0.83", "Se 1.29 1.71 -1.58", "Se 3.23 -0.67 0.98", "Sn -0.62 -0.95 -1.53", "Sn -3.15 1.53 1.33", "Se -0.75 3.86 1.07", "Sn 1.27 -3.27 1.17", "Se 3.36 3.83 1.07", "Sn -2.84 -3.31 1.54", "Se -2.77 -2.72 -1.06", "Se -2.88 1.61 -1.33", "Sn 3.42 -1.12 -1.69", "Sn 5.37 1.30 1.26", "Sn -0.86 3.58 -1.60"], "next_states_found": [{"higher_by_eV": {"HSE06": 0.2}, "net_spin_μB": 0, "structure": "One Sn lies 0.74 Å inwards and 0.37 Å sideways from a site of Se, with 2 Se at 2.74 Å, 1 Bi at 3.03 Å and 1 Sn at 3.28 Å. From it, that site's other neighbours are 1 Sn at 3.50 Å. One Se lies 0.32 Å inwards and 1.12 Å sideways from a site of Se, with 3 Sn at 2.73 (×2) and 2.81 Å. From it, that site's other neighbours are 1 Sn at 4.19 Å. One Bi lies 0.10 Å inwards and 0.08 Å sideways from a site of Sn, with 2 Se at 2.68 and 2.75 Å and 1 Sn at 3.03 Å. A site of Sn is empty, and around it Se–Se is 4.12 Å, against 4.20 Å in the perfect sheet. Of the host's atoms, these have drawn together: Se–Sn from 3.37 to 2.76 Å, Se–Sn from 3.37 to 2.82 Å, Se–Sn from 3.37 to 2.91 Å, Se–Sn from 3.37 to 2.92 Å and Se–Sn from 3.37 to 2.97 Å. Of the host's atoms, these have drawn apart: Se–Sn from 2.82 to 3.38 Å and Se–Sn from 2.82 to 3.49 Å. The sheet bends by 0.1 Å across the cell."}]}, {"charge": 0, "method": "HSE06", "net_spin_μB": 1, "structure": "One Bi lies 0.06 Å inwards and 1.13 Å sideways from a site of Se, with 1 Se at 2.74 Å and 2 Sn at 3.07 and 3.21 Å. A site of Sn is empty, and around it Se–Se is 3.96 Å, against 3.95 Å in the perfect sheet. The two sites are 2.82 Å apart. The sheet bends by 0.2 Å across the cell.", "largest_moments_μB": ["Bi 0.33", "Sn 0.21"], "Bader_charges_e": ["Bi +0.23"], "one_electron_levels_in_the_gap_eV": {"HSE06": ["1.50: up, empty, 55% on Sn, 32% on Se, 12% on Bi", "0.73: down, empty, 43% on Sn, 31% on Se, 26% on Bi"], "r²SCAN+rVV10 with spin–orbit coupling": ["0.18: filled", "0.49: empty", "1.21: empty", "1.25: empty"]}, "nearest_atoms": ["Bi -0.61 -0.59 1.09", "Se 0.44 0.84 -1.00", "Sn -3.55 0.68 1.09", "Sn -1.43 -1.68 -1.66", "Se 2.75 -1.52 1.19", "Sn 0.52 -3.87 1.11", "Sn -3.53 -3.88 1.25", "Se 2.66 3.19 1.41", "Se -1.55 3.26 1.16", "Sn 2.59 2.73 -1.20", "Se -3.56 -3.51 -1.39", "Sn 4.72 0.42 1.48", "Se -5.61 -1.21 1.11"], "next_states_found": [{"higher_by_eV": {"HSE06": 0.28}, "net_spin_μB": 1, "structure": "One Sn lies 0.52 Å inwards and 0.38 Å sideways from a site of Se, with 1 Se at 2.75 Å, 1 Bi at 2.99 Å and 3 Sn at 3.11, 3.17 and 3.27 Å. One Bi lies 0.10 Å sideways from a site of Sn, with 2 Se at 2.68 and 2.75 Å and 1 Sn at 2.99 Å. A site of Sn is empty, and around it Se–Se is 4.03 Å, against 4.20 Å in the perfect sheet. Of the host's atoms, these have drawn together: Se–Sn from 3.37 to 2.93 Å. The sheet bends by 0.2 Å across the cell."}]}, {"charge": -1, "method": "HSE06", "net_spin_μB": 0, "structure": "One Bi lies 0.92 Å sideways from a site of Se, with 1 Se at 2.78 Å and 3 Sn at 3.01, 3.08 and 3.40 Å. A site of Sn is empty, and around it Se–Se is 4.01 Å, against 3.95 Å in the perfect sheet. The two sites are 2.82 Å apart. Of the host's atoms, these have drawn together: Se–Sn from 3.37 to 2.90 Å. The sheet bends by 0.2 Å across the cell.", "Bader_charges_e": ["Bi +0.01"], "one_electron_levels_in_the_gap_eV": {"HSE06": ["0.21: filled, 42% on Sn, 38% on Se, 20% on Bi", "1.51: empty, 55% on Sn, 32% on Se, 13% on Bi"], "r²SCAN+rVV10 with spin–orbit coupling": ["0.24 (×2): filled", "1.22 (×2): empty"]}, "charge_correction_eV": 0.44, "nearest_atoms": ["Bi -0.69 -0.65 1.20", "Se 0.48 0.84 -0.83", "Sn -3.41 0.76 1.43", "Sn -1.35 -1.64 -1.57", "Se 2.92 -1.54 1.28", "Sn -3.43 -3.79 1.24", "Sn 0.62 -3.79 1.21", "Se 2.75 3.26 1.51", "Se -1.50 3.31 1.28", "Sn 2.61 2.71 -1.08", "Se -3.54 1.11 -1.23", "Se -3.49 -3.48 -1.39", "Sn -1.39 2.85 -1.37", "Se -5.55 -1.25 1.18", "Se 0.73 -3.54 -1.45", "Sn 4.84 0.44 1.55"], "next_states_found": [{"higher_by_eV": {"HSE06": 0.45}, "net_spin_μB": 0, "structure": "One Sn lies 0.44 Å inwards and 0.40 Å sideways from a site of Se, with 1 Se at 2.78 Å, 1 Bi at 2.97 Å and 3 Sn at 2.99, 3.01 and 3.19 Å. One Bi lies 0.16 Å sideways from a site of Sn, with 2 Se at 2.68 and 2.76 Å and 1 Sn at 2.97 Å. A site of Sn is empty, and around it Se–Se is 3.98 Å, against 4.20 Å in the perfect sheet. Of the host's atoms, these have drawn together: Se–Sn from 3.37 to 2.91 Å. The sheet bends by 0.3 Å across the cell."}]}, {"charge": -2, "method": "HSE06", "net_spin_μB": 1, "structure": "One Sn lies 0.31 Å inwards and 0.27 Å sideways from a site of Se, with 1 Bi at 2.90 Å and 3 Sn at 2.92, 2.99 and 3.18 Å. One Bi lies 0.09 Å inwards and 0.19 Å sideways from a site of Sn, with 2 Se at 2.72 and 2.82 Å and 1 Sn at 2.90 Å. A site of Sn is empty, and around it Se–Se is 4.48 Å, against 4.20 Å in the perfect sheet. Of the host's atoms, these have drawn together: Se–Sn from 3.37 to 2.86 Å, Se–Sn from 3.37 to 2.96 Å and Se–Sn from 3.37 to 2.97 Å. Of the host's atoms, these have drawn apart: Se–Sn from 2.82 to 3.37 Å.", "largest_moments_μB": ["Sn 0.48", "Bi 0.08", "Se 0.08", "Sn 0.05"], "Bader_charges_e": ["Sn -0.20", "Bi +0.57"], "one_electron_levels_in_the_gap_eV": {"HSE06": ["0.22: up, filled, 56% on Sn, 42% on Se", "0.73: up, filled, 62% on Sn, 30% on Se, 8% on Bi", "0.28: down, filled, 59% on Sn, 38% on Se", "1.52: down, empty, 57% on Sn, 30% on Se, 14% on Bi"], "r²SCAN+rVV10 with spin–orbit coupling": ["0.23: filled", "0.59: filled", "1.09: empty"]}, "charge_correction_eV": 1.72, "nearest_atoms": ["Sn -0.73 -0.61 0.97", "Bi 1.38 1.34 1.34", "Se 1.49 1.91 -1.32", "Sn -2.77 1.41 1.48", "Se 3.60 -0.39 1.29", "Sn 1.19 -2.84 1.51", "Se -2.89 -2.79 -1.20", "Se 1.59 -2.85 -1.15", "Sn -2.77 -2.99 1.45", "Se -0.60 4.08 1.24", "Se -2.77 1.87 -1.19", "Se 3.57 4.21 1.15", "Sn 3.52 -0.90 -1.38"]}], "lowest_neutral_shapes_of_the_search": [{"method": "r²SCAN+rVV10, roughly, in the small cell", "above_the_lowest_eV": 0.0, "net_spin_μB": 1, "structure": "One Bi lies 1.22 Å sideways from a site of Se, with 1 Se at 2.74 Å and 2 Sn at 3.06 and 3.25 Å. A site of Sn is empty, and around it Se–Se is 3.93 Å, against 3.90 Å in the perfect sheet. The two sites are 2.81 Å apart."}, {"method": "r²SCAN+rVV10, roughly, in the small cell", "above_the_lowest_eV": 0.35, "net_spin_μB": 1, "structure": "One Sn lies 0.40 Å inwards and 0.38 Å sideways from a site of Se, with 1 Se at 2.77 Å, 1 Bi at 3.00 Å and 3 Sn at 3.11, 3.13 and 3.18 Å. One Bi lies on a site of Sn, with 2 Se at 2.69 and 2.77 Å and 1 Sn at 3.00 Å. A site of Sn is empty, and around it Se–Se is 3.97 Å, against 4.17 Å in the perfect sheet. Of the host's atoms, these have drawn together: Se–Sn from 3.36 to 2.93 Å. The sheet bends by 0.2 Å across the cell."}], "run_times": ["r²SCAN+rVV10 single point in our DFT code (48 atoms): 23 s on 4 vCPUs (AMD EPYC).", "r²SCAN+rVV10 rough relaxations of the search, up to eight in turn, in our DFT code, 17 runs (47 atoms): 218 to 6,565 s each on 4 vCPUs (AMD EPYC 9755).", "relaxations with a learned potential, and not DFT (47 atoms): 6 s on one shared H100.", "r²SCAN+rVV10 single point in our DFT code, 7 runs (99 to 100 atoms): 43 to 437 s each on 16 vCPUs (AMD EPYC, AMD EPYC 9755, AMD EPYC 9845).", "r²SCAN+rVV10 relaxation in our DFT code, 12 runs (99 atoms): 233 to 1,847 s each on 16 vCPUs (AMD EPYC 9755).", "HSE06 single point in our DFT code (100 atoms): 12 s on one H200.", "HSE06 relaxation in our DFT code, 20 runs (99 atoms): 13 to 43 s each on one H100.", "HSE06 search for a lower electronic state in our DFT code, 6 runs (99 atoms): 33 to 53 s each on one H100.", "r²SCAN+rVV10 search for a lower electronic state in our DFT code, 6 runs (99 atoms): 319 to 442 s each on 16 vCPUs (AMD EPYC 9755, Intel Xeon 6975P-C).", "screened hybrid single point in our DFT code (100 atoms): 36 s on one H200.", "screened hybrid single point with a search for a lower electronic state in our DFT code, 5 runs (99 atoms): 51 to 139 s each on one H100.", "rev-vdW-DF2 single point in our DFT code (100 atoms): 33 s on 16 vCPUs (AMD EPYC).", "rev-vdW-DF2 relaxation with a search for a lower electronic state in our DFT code, 5 runs (99 atoms): 122 to 612 s each on 16 vCPUs (AMD EPYC 9755).", "r²SCAN+rVV10 spin–orbit single point in our DFT code (100 atoms): 15 s on one H200.", "r²SCAN+rVV10 spin–orbit single point with a search for a lower electronic state in our DFT code, 5 runs (99 atoms): 14 to 43 s each on one H100."]}